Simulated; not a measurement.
{"formula": "NaBS2O8", "space_group": "P2/c", "property": "point defect", "of": {"defect": "O vacancy", "site": ["O", "4g", 0.3257, 0.3406, 0.8111]}, "method": {"name": "HSE06 supercell at one k-point, with the atoms held where r²SCAN left them after a search in PBEsol, and corrected for its size", "program": "VASP 6.6.1, with our DFT code for the band gap and the permittivities, and pydefect 0.10.1 for the correction", "known_error": "Seven anion vacancies' levels were 0.5 eV from measured ones on average."}, "notes": ["Only the nearest neighbours are listed, so longer bonds may be left out.", "The remaining notes are on the crystal's structure and ground state.", "The gap in r²SCAN is typically 20 to 30% too narrow, by our tests."], "caution": "Some of these results are doubtful; see the notes after them.", "values": {"host_band_gap_eV": 8.24, "stable_charges": [2, 0], "further_charges_may_be_stable": true, "transition_levels": [{"charges": "+2/0", "above_valence_band_eV": 2.08, "below_conduction_band_eV": 6.17}]}, "structure": {"cell": {"a": 5.513, "b": 7.535, "c": 7.77, "beta": 108.78}, "sites": [["Na", "2e", 0, 0.066, 0.25], ["B", "2f", 0.5, 0.5457, 0.25], ["S", "4g", 0.3685, 0.2746, 0.0051], ["O", "4g", 0.1628, 0.1535, 0.9927], ["O", "4g", 0.3224, 0.4422, 0.1038], ["O", "4g", 0.3257, 0.3406, 0.8111], ["O", "4g", 0.3747, 0.2121, 0.4131]], "relaxed_in": "r²SCAN", "starting_structure": "a calculated one from the Materials Project"}, "ground_state": {"method": "r²SCAN", "program": "our DFT code", "energy_above_hull_meV_per_atom": 0, "magnetic_order": "none"}, "notes_on_the_results": {"notes": ["Charges from +2 to 0 were calculated, in a supercell of 96 atoms whose images lie 11.0 Å apart. There, at one mean-value k-point, away from Γ, VASP relaxed nine defect structures with PBEsol, and then, with r²SCAN, the best at each charge that the defect held. A relaxation stops, often at its first step in the second functional, once it is predicted to gain under 4 meV more in the first or 8 meV in the second, and that gain is counted. One that runs out of steps may have up to 50 meV left. The size correction (after Kumagai and Oba) uses a static permittivity of 3.4 to 5.9 by axis. Of three sites it is on the one that is lowest at a charge of +2, by 1.35 and 2.12 eV in PBEsol. Its other charges were started only there, and on another site its levels may differ. Of the four sites that O has, only three were calculated.", "VASP then ran HSE06 on three of the defect's structures and on the perfect cell, with the atoms held. Those are the states that were stable in r²SCAN or might become so, and the hybrid hasn't tested any other charge. The valence-band top is the perfect cell's highest level, moved by r²SCAN's step from its k-point to the true top, and the gap of 8.2 eV is HSE06's by our DFT code.", "As the Fermi level rises through the gap, the defect's charge goes from +2 to 0. (+2/0) lies 2.08 eV above the valence-band top and 6.17 eV below the conduction-band bottom. It takes more than one electron at once (negative U), and there the charge +1 lies 0.29 eV higher. No negative state was found to be stable in the gap.", "Counting from the valence-band top, the study from r²SCAN's energies, in the same gap, has (+2/0) at 2.05 eV.", "At a charge of +2, one S atom nearby moves 1.1 Å away from the site, and then has 4 O at 1.41 to 1.70 Å. At a charge of 0, one O atom nearby moves 1.1 Å, to lie between two empty sites, and then has 1 S at 1.44 Å.", "No run was made at a negative charge, since the search stops where PBEsol shows no level of the defect's own for more electrons, so such a state isn't ruled out.", "HSE06 often makes so wide a gap too narrow, by a few tenths of an eV or, in the widest, by over 2 eV, so levels may lie further from one edge or both than is given, and one just inside the true gap may be missed."]}, "run_times": {"this_property": ["Our DFT code, r²SCAN single point (24 atoms, 36 k-points): 21 s on 4 vCPUs (Intel Xeon).", "Our DFT code, HSE06 single point (24 atoms, 20 k-points): 26 s on 16 vCPUs (AMD EPYC).", "Our DFT code, r²SCAN single point with band energies (24 atoms, 72 k-points, bands at 4 k-points): 4 s on 16 vCPUs (AMD EPYC).", "Our DFT code, r²SCAN DFPT Γ-point phonons, permittivity and Born charges with their ground state (24 atoms, 36 k-points, further k-points of its own for the field's response): 44 s on 16 vCPUs (AMD EPYC).", "pydefect, finite-size charge corrections, 10 runs: 2 to 4 s each on 4 vCPUs, summing to 25 s.", "Its runs, timed or not, include those on the perfect crystal, and the semilocal search for the defect's structures."]}}